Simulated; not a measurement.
{"formula": "Np2Be4AlSi3", "space_group": "P-4m2", "property": "magnetic ground state among collinear orders", "method": {"name": "r²SCAN", "program": "dft", "known_error": "On compounds of Ce, Yb and the actinides in our tests, it told rightly whether a magnet has a net moment or is an antiferromagnet in 29 of 41, and gave moments to 30 of 43 that have no magnetic order."}, "notes": ["The moments are spins alone, and a site's is that within a sphere whose radius is about 0.4 of its atom's shortest bond.", "A label such as Si1 counts that element's sites, in the structure's order.", "The values with spin–orbit coupling rest on a further run, with no atom moved and the spins started along c. All the others leave it out. A small change in an actinide's spin doesn't show that the coupling matters little.", "The polarisation is averaged over about 0.1 eV.", "A partly filled 5f shell has several states in r²SCAN, and a calculation can end in one that is up to 0.1 eV per atom above the lowest, with another gap and another ranking of the magnetic orders. In our tests, r²SCAN's volumes for metals with moments on uranium, plutonium or americium ran from 6% too small to 15% too large.", "The moments on neptunium are the spins alone, without the orbital moment, which opposes the spin and is usually as large or larger. The real moments on neptunium, and their order, may be quite different, and in many such metals they vanish.", "The fillings of the 5f orbitals in these states weren't compared, so some of the difference between them may not be a coupling of the spins.", "DFT can miss strong correlation in the 5f bands of neptunium, so the real states at the Fermi level may be quite different.", "r²SCAN can give a metal moments that are too large, or that the real one lacks, and can choose the wrong order."], "caution": "Some of these results are doubtful; see the notes after them.", "structure": {"cell": {"a": 3.915, "c": 9.585}, "sites": [["Np", "2g", 0, 0.5, 0.2448], ["Be", "1a", 0, 0, 0], ["Be", "1b", 0.5, 0.5, 0], ["Be", "2g", 0, 0.5, 0.638], ["Al", "1c", 0.5, 0.5, 0.5], ["Si", "1d", 0, 0, 0.5], ["Si", "2g", 0, 0.5, 0.8711]], "relaxed_in": "r²SCAN", "starting_structure": "a calculated one from the Alexandria database"}, "values": {"magnetic_order": "ferromagnetic", "kind_of_order_is_decided_in_this_method": true, "net_moment_μB_per_formula_unit": 8.32, "magnetisation_T": 0.66, "site_moments_μB": {"Np": 3.62, "Si1": -0.03, "Si2": -0.04}, "spin_polarisation_at_fermi_level_percent": 19, "with_spin_orbit": {"sizes_of_spin_moments_μB": {"Np": 3.41}, "net_spin_moment_μB_per_formula_unit": 7.83}, "without_it_on_the_same_k_points": {"sizes_of_spin_moments_μB": {"Np": 3.61}, "net_spin_moment_μB_per_formula_unit": 8.26}, "list_of_orders": [{"order": "parallel spins", "energy_meV_per_magnetic_atom": 0}, {"order": "spins opposed in half of the Np–Np pairs at 3.91 Å, half at 5.45 Å and half at 5.62 Å", "energy_meV_per_magnetic_atom": 14.6}, {"order": "spins opposed in none of the Np–Np pairs at 3.91 Å, none at 5.45 Å and all at 5.62 Å", "energy_meV_per_magnetic_atom": 31}, {"order": "spins opposed in all of the Np–Np pairs at 3.91 Å, half at 5.45 Å and half at 5.62 Å", "energy_meV_per_magnetic_atom": 38}]}, "ground_state": {"method": "r²SCAN", "program": "dft", "energy_above_hull_meV_per_atom": 4}, "notes_on_the_results": {"notes": ["By their coarse meshes of k-points, the list's energies can be several meV off.", "This is the lowest state found from eight collinear starts. The list's distances and energies, per Np, are from rougher runs with fewer k-points, on the structure relaxed from parallel spins. With the two compared states relaxed and with the full k-points, the best other state of short period (spins opposed in all of the pairs at 3.91 Å, half at 5.45 Å and half at 5.62 Å) lies 41 meV per Np higher. An order that turns over less often, as with two layers up and two down, or unevenly, as with one spin in four, lies closer to parallel spins, at +17.2 meV per Np with the full k-points, but isn't counted as the best other state. At least one more order whose period is longer than the shortest in its direction lies closer too, and isn't counted either. The list leaves out further states, from +26 up."]}}